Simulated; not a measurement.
{"formula": "ZnGeAs2", "space_group": "I-42d", "property": "the elastic constants, and the bulk, shear and Young's moduli", "method": {"name": "small strains, starting from the crystal as relaxed in revPBE", "program": "our DFT code", "run_in": "revPBE", "as_run": ["Our DFT code strained the relaxed crystal, in revPBE."], "in_general": "The cell is strained slightly along each independent direction, its atoms are relaxed, and the elastic constants are read from the stresses, in the ground state's own method and magnetic order. The moduli are Hill's means for a dense polycrystal at 0 K. They say how a perfect crystal gives at first, and nothing of when it yields or breaks. Our DFT code, VASP or ABINIT gives the forces and stresses, and our own scripts fit the constants to them. Outside our DFT code they also relax the atoms, and they correct VASP's stress for its cutoff."}, "notes": ["Our DFT code strained the relaxed crystal, in revPBE."], "structure": {"cell": {"a": 5.796, "c": 11.438}, "sites": [["Zn", "4a", 0, 0, 0], ["Ge", "4b", 0, 0, 0.5], ["As", "8d", 0.2511, 0.25, 0.125]], "relaxed_in": "revPBE", "starting_structure": "a measured one from the Crystallography Open Database"}, "values": {"bulk_modulus_in_GPa": 55, "shear_modulus_in_GPa": 36, "Young's_modulus_in_GPa": 89}, "notes_on_the_results": {"notes": ["Elastic constants in GPa (atoms relaxed under strains of about 2%, x along a and y in the plane of a and b): C₁₁ = 88.8, C₁₂ = 38.0, C₁₃ = 38.8, C₃₃ = 88.1, C₄₄ = 46.5, C₆₆ = 45.3.", "A polycrystal, by Hill's mean: bulk modulus 55.2 GPa, shear modulus 36.0 GPa, Young's modulus 88.8 GPa, Poisson's ratio 0.23."]}, "run_times": {"this_calculation": ["Our DFT code, revPBE relaxation in a fixed cell for the elastic constants, 4 runs (8 atoms, 12×12×12 k-mesh): from 1.7 min (6 steps) to 5.5 min (4 steps) on 16 vCPUs (Intel Xeon), summing to 13 min."]}}